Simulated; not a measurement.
{"formula": "Mg2Sn3", "space_group": "Imma", "property": "plasma frequency and Fermi velocity", "method": {"name": "r²SCAN", "program": "The DFT code and BoltzTraP2 26.3.1", "known_error": "In our tests on 28 metals, its plasma frequencies missed the measured ones by 13% in the median and were mostly too high, most of all in the magnets Fe and FeSn, at 1.7 and 2.6 times the measured."}, "notes": ["BoltzTraP2 interpolated the bands from 2428 irreducible k-points. The sums over the Fermi surface are at 300 K, without spin–orbit coupling. The plasma frequency is Drude's, unscreened. All electrons are taken to have one mean free path λ, which isn't calculated. Correlations that make electrons heavier are left out.", "The remaining notes are on the crystal's structure and ground state.", "r²SCAN puts grey tin, the reference for Sn, about 0.1 eV per atom too far below white tin, the metal (against the real difference in Mehl et al., arXiv:2010.07168). So a metal's formation energy can be about 0.1 eV too high for each Sn atom, as our fit to measured intermetallics also finds, with a wide scatter. That changes its energy above the hull only where elemental Sn is a competing phase."], "structure": {"cell": {"a": 4.901, "b": 6.835, "c": 15.197}, "sites": [["Mg", "4e", 0, 0.25, 0.1684], ["Mg", "4e", 0, 0.25, 0.4856], ["Sn", "4a", 0, 0, 0], ["Sn", "8h", 0, 0.0316, 0.6753]], "relaxed_in": "r²SCAN", "starting_structure": "a calculated one from the Alexandria database"}, "values": {"plasma_frequency_eV": 7.58, "rms_fermi_velocity_1e5_m_per_s": 11.6, "resistivity_times_mean_free_path_1e-16_ohm_m2": 10.8, "lowest_plasma_frequency_eV": 7.11, "highest_plasma_frequency_eV": 8.08, "resistivity_times_mean_free_path_along_best_axis_1e-16_ohm_m2": 9.64, "resistivity_times_mean_free_path_along_worst_axis_1e-16_ohm_m2": 12.1}, "ground_state": {"method": "r²SCAN", "program": "dft", "energy_above_hull_meV_per_atom": 150, "magnetic_order": "none"}, "notes_on_the_results": {"notes": ["The plasma frequency is 8.08 eV along c, 7.54 along a and 7.11 along b, with a root mean square of 7.58. On their own k-mesh, these sums have 0.41 states per eV and atom at the Fermi level.", "The resistivity times λ is 9.64 × 10⁻¹⁶ Ω m² along c, 10.9 along a and 12.1 along b, with a harmonic mean of 10.8.", "The remaining notes are on the crystal's structure and ground state.", "The crystal's relaxation began in space group C2/c with 10 atoms in the primitive cell, and ended within 0.03 Å of the higher symmetry of space group Imma."]}, "run_times": {"this_property": ["r²SCAN single point with band energies, 10 runs (10 atoms, 200 k-points): from 11 s (bands at 171 k-points) to 40 s (bands at 1,214 k-points) on 16 vCPUs (Intel Xeon), summing to 3.7 min.", "BoltzTraP2, band interpolation and Boltzmann transport, 5 runs (10 atoms): from 13 s (7 bands, 65 irreducible k-points) to 43 s (7 bands, 2,428 irreducible k-points) on 4 vCPUs (Intel Xeon), summing to 1.7 min.", "Together these used 66 vCPU-minutes."]}}